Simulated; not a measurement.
{"title": "CCl₄ breaking its C–Cl bond, on bare monoclinic HfO₂(-111)", "sort": "an etchant's dissociation", "process": "chemical etching, by neutral molecules or atoms in a vacuum, with no ions, light or solvent", "equation": "the surface + CCl₄(g) → CCl₃ (near the surface, with no covalent bond to it) + Cl (on 1 Hf), where the CCl₃ is held as a cation, with a Bader charge of +0.6", "notation": "A star marks an atom that is bound to the rest of the solid, a dot a dangling bond, and (g) one molecule or atom in the gas.", "surface": "bare monoclinic HfO₂(-111).", "molecules": ["CCl₄, carbon tetrachloride"], "series": [{"series": "A molecule breaks one of its bonds on a bare surface (the surface: bare monoclinic HfO₂(-111))", "what_changes": "the etchant", "here": "CCl₄"}, {"series": "A molecule breaks one of its bonds on a bare surface (the etchant: CCl₄)", "what_changes": "the surface and its site", "here": "bare monoclinic HfO₂(-111)"}], "method": {"slab": "The slab was cut from the bulk crystal, with 3 trilayers, of which the lowest is held. Its back is bare and relaxed. For this record DFT relaxed all but the 36 held atoms of the slab's 108 (Hf₃₆O₇₂), in a periodic cell of 11.87 by 12.09 Å at 114° (1.31 nm²) that is 25 Å high.", "dft": "Plane-wave PAW DFT, with a cutoff of 540 eV (around which the plane waves fade out), the Γ point alone, Gaussian smearing of 0.01 eV and a dipole correction. Each gas is one molecule in a box, at the same cutoff. Structures were converged on r²SCAN+rVV10's own forces, to 0.03 eV/Å unless a doubt says otherwise, by our optimiser, in which a learned potential only chooses the next point. Each energy is then a single point with a search for lower electronic states, magnetic ones included. The values in HSE06-D3(BJ), rev-vdW-DF2 and RPBE are such single points on r²SCAN+rVV10's structures, and not those methods' own minima or saddles. RPBE has no dispersion term, so can put a state that dispersion binds, as it does a large adsorbed molecule, far too high.", "search": "Paths were searched with the potential PET-MAD (PET-MAD-S 1.6, learned from r²SCAN without spin), with D3(BJ) added. From 15 choices of reacting atoms it relaxed 117 poses with the bonds half made, tried to climb from 12 of them to saddles, and drove the bonds from 10 other starts, and found 9 paths, repeats included. 5 of the lowest paths were then tried in DFT. The record gives one that runs downhill from the gas if there is one, and otherwise the lowest, preferring those without side reactions. Each saddle has a negative curvature in DFT, and was followed down on both sides. A lower path, or another reaction altogether, may exist. Any barrier between the gas and the path's start wasn't searched for in DFT. Beside those counts, a second search from 24 new starts, with another learned potential, offered DFT two further paths. The lowest product was sought from poses of the whole gas, and then by 656 relaxations in another learned potential, with the fragments set down at random sites or as in like cases' products. DFT relaxed 4 of the forms that those searches gave. The times that are listed leave out those searches' runs on the potentials.", "zero_point_terms": "They are harmonic, from the vibrations of 14 atoms at and around the reacting bonds, with all the others held.", "warnings": "The optimiser's points go through the program's interface for dynamics, which can warn of a trajectory's energy whenever the search jumps to an unrelated structure. A real change of electronic state at a given structure shows against its single point, and is then listed as a doubt."}, "known_errors": ["This sort of step hasn't been checked against measurements. Where 17 saddles from the same search were set against experiments, mostly for small molecules on silicon and metals, r²SCAN+rVV10's energy from the gas was off by 0.38 eV on average (70% of their mean size), and too low in 16.", "In a random 44 steps with a whole barrier, a harder search from another seed moved that by a mean 0.04 eV (3%), and lowered no highest saddle by over 0.05 eV, but in two it found only a barrier 0.3 or 0.5 eV (5 or 48%) higher. Of eight with a partial or stray path, it lowered one by 1.05 eV (75% of those barriers' mean). Of 11 with no barrier, it gave a saddle in one. ", "Energies are electronic ones, extrapolated to no smearing, with no zero-point, thermal or entropy terms and no spin–orbit coupling. They hold for this slab and coverage, and the slab's size wasn't varied for this case.", "The usual search tries only some starts, at nearby pairs of sites, so for a dissociation it can miss a much easier route, such as an attack from another side or by a farther atom."], "doubts": ["Some of these results are doubtful; see the notes after them."], "reacting_bonds": {"mechanism_searched": "One C–Cl bond parts. The halves were drawn towards open atoms of the surface, but are free to end anywhere, or to part further.", "site_and_mechanism": "with Cl drawn to Hf and C to O", "bonds_to_break": ["Cl110–C109"], "pairs_that_the_search_drew_together": ["Hf97–Cl110", "O103–C109"]}, "outcome": "One saddle was found on the path. The lowest product found with no other bond of the gas parted is CCl₃ (on 2 Hf and 1 O) + Cl (on 1 Hf).", "values": [{"quantity": "barrier", "definition": "The energy of the saddle less that of the adsorbed complex. The path itself starts 0.09 eV above the latter, and no barrier between those two was calculated.", "eV": {"r²SCAN+rVV10": 1.0, "HSE06-D3(BJ)": 1.22, "rev-vdW-DF2": 0.94, "RPBE": 0.91}, "agreement": "The slab's 3 methods with dispersion span 0.28 eV, or 28% of r²SCAN+rVV10's value.", "zero_point_term_to_add_eV": {"r²SCAN+rVV10": -0.01}}, {"quantity": "saddle's energy from the gas", "definition": "The energy of the saddle less that of the reactants apart. It's negative where the saddle lies below the gas's level.", "eV": {"r²SCAN+rVV10": 0.14, "HSE06-D3(BJ)": 0.35, "rev-vdW-DF2": 0.28, "RPBE": 1.29}, "agreement": "The slab's 3 methods with dispersion agree on the sign, and span 0.21 eV, or 150% of r²SCAN+rVV10's value. RPBE, without dispersion, has the same sign as r²SCAN+rVV10.", "zero_point_term_to_add_eV": {"r²SCAN+rVV10": 0.02}}, {"quantity": "reverse barrier", "definition": "The energy of the saddle less that of the path's end.", "eV": {"r²SCAN+rVV10": 0.11, "HSE06-D3(BJ)": 0.1, "rev-vdW-DF2": 0.08, "RPBE": -0.11}, "agreement": "The slab's 3 methods with dispersion span 0.03 eV, or 27% of r²SCAN+rVV10's value. RPBE, without dispersion, has the opposite sign to r²SCAN+rVV10.", "zero_point_term_to_add_eV": {"r²SCAN+rVV10": -0.01}}, {"quantity": "largest rise", "definition": "Each method's own largest rise from one state to a later one, between the reactants and the products, among the states that it calculated. In r²SCAN+rVV10 it's from the adsorbed complex to the saddle.", "eV": {"r²SCAN+rVV10": 1.0, "HSE06-D3(BJ)": 1.22, "rev-vdW-DF2": 0.94, "RPBE": 1.4}, "agreement": "The slab's 3 methods with dispersion span 0.28 eV, or 28% of r²SCAN+rVV10's value.", "zero_point_term_to_add_eV": {"r²SCAN+rVV10": -0.01}}, {"quantity": "adsorption energy", "definition": "The energy of the adsorbed complex less that of the reactants apart. It's negative where the gas binds, before it reacts. Only places near the reacting sites were searched.", "eV": {"r²SCAN+rVV10": -0.85, "HSE06-D3(BJ)": -0.87, "rev-vdW-DF2": -0.66, "RPBE": 0.38}, "agreement": "The slab's 3 methods with dispersion agree on the sign, and span 0.21 eV, or 25% of r²SCAN+rVV10's value. RPBE, without dispersion, has the opposite sign to r²SCAN+rVV10.", "zero_point_term_to_add_eV": {"r²SCAN+rVV10": 0.03}}, {"quantity": "reaction energy", "definition": "The energy of the path's end less that of the reactants apart. It's negative where the step releases energy. The product is the minimum in which this path ends, and may not be the lowest.", "eV": {"r²SCAN+rVV10": 0.03, "HSE06-D3(BJ)": 0.25, "rev-vdW-DF2": 0.2, "RPBE": 1.4}, "agreement": "The slab's 3 methods with dispersion agree on the sign, and span 0.22 eV.", "zero_point_term_to_add_eV": {"r²SCAN+rVV10": 0.03}}, {"quantity": "reaction energy to the lowest product found", "definition": "The energy of the same bond's splitting, to the lowest product of a separate search over sites and conformers, which a learned potential proposed and DFT relaxed. No path to that product was calculated. This case's series take this value. In it C109 is bonded to O107, Cl111, Cl112 and Cl113; Cl110 is bonded to Hf90.", "eV": {"r²SCAN+rVV10": -3.32, "HSE06-D3(BJ)": -3.34, "rev-vdW-DF2": -2.81, "RPBE": -1.32}, "agreement": "The slab's 3 methods with dispersion agree on the sign, and span 0.53 eV, or 16% of r²SCAN+rVV10's value. RPBE, without dispersion, has the same sign as r²SCAN+rVV10."}], "rate_constants": {"about": "log₁₀ of rates in s⁻¹ over one saddle at one site, by harmonic transition-state theory. Each takes its method's energies, and r²SCAN+rVV10's quantum vibrations of the atoms that the zero-point terms cover, with those under 50 cm⁻¹ raised to that. The spread is that of the methods with dispersion. It isn't the whole error, since tunnelling, other paths, anharmonic motion and the other atoms' entropy are left out. None is given where a barrier is too low for the theory, or from a molecule that the method binds by under 3kT. They haven't been checked against measurements, and aren't rates of growth or etching.", "tables": [{"of": "From the gas over the saddle. It's for a free site and an ideal gas at 1 Torr, and holds while adsorbed molecules mostly desorb again. None is given where they would mostly fill the site.", "rates": [{"celsius": 25, "log10_per_second": {"r²SCAN+rVV10": null, "HSE06-D3(BJ)": null, "rev-vdW-DF2": -4.5, "RPBE": -21.6}}, {"celsius": 250, "log10_per_second": {"r²SCAN+rVV10": -0.6, "HSE06-D3(BJ)": -2.5, "rev-vdW-DF2": -1.9, "RPBE": -11.6}, "spread_in_decades": 1.9}, {"celsius": 600, "log10_per_second": {"r²SCAN+rVV10": 0.5, "HSE06-D3(BJ)": -0.7, "rev-vdW-DF2": -0.3, "RPBE": -6.1}, "spread_in_decades": 1.2}]}, {"of": "From the adsorbed complex over the saddle. The molecule can desorb instead, so this doesn't rank gases by how readily they react.", "rates": [{"celsius": 25, "log10_per_second": {"r²SCAN+rVV10": -4.2, "HSE06-D3(BJ)": -8.0, "rev-vdW-DF2": -3.2, "RPBE": null}, "spread_in_decades": 4.8}, {"celsius": 250, "log10_per_second": {"r²SCAN+rVV10": 3.1, "HSE06-D3(BJ)": 0.9, "rev-vdW-DF2": 3.7, "RPBE": null}, "spread_in_decades": 2.8}, {"celsius": 600, "log10_per_second": {"r²SCAN+rVV10": 7.0, "HSE06-D3(BJ)": 5.7, "rev-vdW-DF2": 7.3, "RPBE": null}, "spread_in_decades": 1.6}]}, {"of": "Backwards from the path's end over the saddle.", "rates": [{"celsius": 25, "log10_per_second": {"r²SCAN+rVV10": 10.3, "HSE06-D3(BJ)": 10.5, "rev-vdW-DF2": 10.8, "RPBE": null}, "spread_in_decades": 0.5}, {"celsius": 250, "log10_per_second": {"r²SCAN+rVV10": 11.1, "HSE06-D3(BJ)": 11.2, "rev-vdW-DF2": 11.4, "RPBE": null}, "spread_in_decades": 0.3}, {"celsius": 600, "log10_per_second": {"r²SCAN+rVV10": 11.5, "HSE06-D3(BJ)": 11.6, "rev-vdW-DF2": 11.7, "RPBE": null}, "spread_in_decades": 0.2}]}]}, "notes": ["Where two minima follow each other on the path, the saddle between them wasn't located. They can differ in conformation or in bonding."], "states": {"about": "All of these are r²SCAN+rVV10's, unless a key names another method. An atom's number is its place in the cell, and a bonded neighbour is any atom within about 1.3 times the sum of the covalent radii, which at a saddle can be a mere contact. Energies count from the surface before the step, with any arriving gas far away. An imaginary wavenumber is from DFT's curvature along a direction that the optimiser's model gave, so its size is a lower limit. A slab's gap and edges are those of the whole thin slab at its k-points, surface states and underside included, so they aren't the material's own. Where a molecule has no bound empty level, its LUMO is a state of its box. The dipole is the whole cell's, and is positive where its positive end is on top.", "in_order": [{"state": "the surface before the step", "is": "a minimum", "bonded_neighbours_Å": {"Hf97": "O107 1.97, O73 1.99, O94 2.11, O76 2.24, O100 2.26, O103 2.26", "O103": "Hf91 2.07, Hf82 2.10, Hf97 2.26"}, "bader_charges_e": {"Hf97": 2.69, "O103": -1.35}, "gap_eV": {"r²SCAN+rVV10": 4.56, "HSE06-D3(BJ)": 5.67}, "band_edges_from_the_vacuum_eV": {"r²SCAN+rVV10": {"highest_filled": -6.86, "lowest_empty": -2.3}, "HSE06-D3(BJ)": {"highest_filled": -7.54, "lowest_empty": -1.87}}, "dipole_e_Å": 0.0}, {"state": "the arriving gas", "is": "a molecule of CCl₄", "lengths_Å": {"Cl110–C109": 1.77}, "bonded_neighbours_Å": {"C109": "Cl111 1.77, Cl112 1.77, Cl113 1.77, Cl110 1.77", "Cl110": "C109 1.77"}, "bader_charges_e": {"C109": 0.54, "Cl110": -0.13}, "homo_lumo_gap_eV": {"r²SCAN+rVV10": 5.31, "HSE06-D3(BJ)": 6.55}}, {"state": "the adsorbed complex", "is": "a minimum off the path, the lowest that was found with the gas whole, which may lie at another site", "energy_eV": -0.85, "lengths_Å": {"Cl110–C109": 1.75, "Cl111–Hf91": 2.91, "Cl112–Hf89": 2.92}, "bonded_neighbours_Å": {"Hf89": "O94 2.05, O78 2.11, O80 2.11, O68 2.11, O87 2.13, O102 2.14, Cl112 2.92", "Hf91": "O70 2.02, O103 2.08, O87 2.10, O94 2.13, O79 2.22, O101 2.26, Cl111 2.91", "C109": "Cl110 1.75, Cl113 1.76, Cl111 1.78, Cl112 1.82", "Cl110": "C109 1.75", "Cl111": "C109 1.78, Hf91 2.91", "Cl112": "C109 1.82, Hf89 2.92"}, "bader_charges_e": {"Hf89": 2.69, "Hf91": 2.69, "C109": 0.51, "Cl110": -0.1, "Cl111": -0.13, "Cl112": -0.17, "sum over the atoms from the gas": 0.0}, "gap_eV": {"r²SCAN+rVV10": 3.31, "HSE06-D3(BJ)": 4.58}, "dipole_e_Å": 0.35, "other_bonds_since_the_reactants": "Hf89–Cl112 and Hf91–Cl111 formed"}, {"state": "the path's start", "is": "a minimum", "energy_eV": -0.77, "lengths_Å": {"Cl110–C109": 1.81, "Hf97–Cl110": 4.61, "O103–C109": 4.11}, "other_bonds_since_the_reactants": "Hf90–Cl110 formed"}, {"state": "the saddle", "is": "a saddle", "energy_eV": 0.14, "lengths_Å": {"Cl110–C109": 2.91, "Hf97–Cl110": 4.0, "O103–C109": 3.54}, "imaginary_wavenumber_per_cm": 28, "bonded_neighbours_Å": {"Hf97": "O73 1.97, O107 1.98, O94 2.13, O100 2.19, O76 2.23, O103 2.29", "O103": "Hf91 2.08, Hf82 2.11, Hf97 2.29", "C109": "Cl111 1.63, Cl113 1.67, Cl112 1.68", "Cl110": "Hf90 2.55"}, "bader_charges_e": {"Hf97": 2.68, "O103": -1.36, "C109": 0.47, "Cl110": -0.71, "sum over the atoms from the gas": -0.05}, "gap_eV": {"r²SCAN+rVV10": 0.69, "HSE06-D3(BJ)": 1.46}, "dipole_e_Å": 0.94, "other_bonds_since_the_reactants": "Hf90–Cl110 formed"}, {"state": "intermediate 1", "is": "a minimum", "energy_eV": 0.1, "lengths_Å": {"Cl110–C109": 3.28, "Hf97–Cl110": 3.36, "O103–C109": 3.43}, "other_bonds_since_the_reactants": "Hf90–Cl110 formed"}, {"state": "the path's end", "is": "a minimum", "energy_eV": 0.03, "lengths_Å": {"Cl110–C109": 3.86, "Hf97–Cl110": 3.51, "O103–C109": 2.89}, "bonded_neighbours_Å": {"Hf97": "O107 1.97, O73 1.98, O94 2.15, O100 2.19, O76 2.23, O103 2.32", "O103": "Hf91 2.07, Hf82 2.11, Hf97 2.32", "C109": "Cl111 1.62, Cl113 1.67, Cl112 1.69", "Cl110": "Hf90 2.52"}, "bader_charges_e": {"Hf97": 2.69, "O103": -1.35, "C109": 0.46, "Cl110": -0.73, "sum over the atoms from the gas": -0.11}, "gap_eV": {"r²SCAN+rVV10": 0.94, "HSE06-D3(BJ)": 1.74}, "dipole_e_Å": 0.72, "other_bonds_since_the_reactants": "Hf90–Cl110 formed"}]}, "structures": {"about": "Positions in Å of the reacting groups and the atoms that hold them, with the vacuum along +z. The minima and saddles are r²SCAN+rVV10's. The slab is periodic in its plane, so two bonded atoms may be printed a cell apart.", "the path's start": "O73 0.41 10.08 12.29; O76 -2.40 10.93 12.64; Hf82 -3.53 12.80 13.34; Hf90 -3.60 9.35 13.35; Hf91 -0.48 14.25 13.61; O94 0.75 12.50 13.83; Hf97 -0.53 10.82 13.89; O100 -1.67 8.92 14.12; O103 -1.67 12.72 14.31; O107 1.00 9.96 14.79; C109 -3.07 10.22 17.26; Cl110 -3.86 8.84 16.39; Cl111 -3.79 11.72 16.71; Cl112 -1.32 10.22 16.92; Cl113 -3.32 9.98 18.99", "the saddle": "O73 0.45 10.12 12.27; O76 -2.39 10.92 12.66; Hf82 -3.51 12.79 13.26; Hf90 -3.59 9.38 13.47; Hf91 -0.47 14.27 13.60; O94 0.77 12.53 13.88; Hf97 -0.51 10.82 13.85; O100 -1.56 8.91 14.10; O103 -1.68 12.73 14.31; O107 1.02 9.97 14.79; C109 -2.56 11.91 17.63; Cl110 -3.75 9.84 15.97; Cl111 -3.35 13.07 16.81; Cl112 -0.98 11.49 17.25; Cl113 -3.26 11.15 18.95", "the path's end": "O73 0.45 10.15 12.28; O76 -2.36 10.95 12.65; Hf82 -3.49 12.78 13.27; Hf90 -3.57 9.40 13.46; Hf91 -0.45 14.28 13.58; O94 0.77 12.54 13.88; Hf97 -0.51 10.82 13.89; O100 -1.54 8.89 14.05; O103 -1.66 12.78 14.33; O107 1.02 9.96 14.79; C109 -1.77 13.59 17.10; Cl110 -3.41 10.34 15.80; Cl111 -3.34 13.81 16.74; Cl112 -0.66 14.83 16.86; Cl113 -1.18 12.10 17.55"}, "notes_on_the_results": {"doubts": ["At the saddle none of the step's own bonds is clearly forming or breaking: each is either well beyond a bond's length or little changed by the unstable mode, in which Cl112 moves most. So it's either a very loose saddle or that of another motion on the way, such as a group's turning. Values that rest on it are this path's, and a better path may lie lower."]}, "run_times": ["search for the step's paths with the learned potential PET-MAD and D3(BJ) (113 atoms): 4,836 s on 16 vCPUs (AMD EPYC).", "starts for a second search with the learned potential PET-MAD and D3(BJ) (113 atoms): 471 s on 8 vCPUs (AMD EPYC).", "searches for saddles and their ends with a learned potential, and not DFT (113 atoms): 173 s on one shared H100.", "single points on a second search's paths with the learned potential PET-MAD and D3(BJ) (113 atoms): 64 s on 4 vCPUs (Intel Xeon).", "r²SCAN+rVV10 relaxation, with the learned potential PET-MAD choosing the steps, 8 runs (108 to 113 atoms): 38 to 122 s each on 16 vCPUs (AMD EPYC, AMD EPYC 9755, Intel Xeon 6975P-C).", "r²SCAN+rVV10 single point, with a search for lower electronic states, 12 runs (108 to 113 atoms): 95 to 256 s each on 16 vCPUs (AMD EPYC, AMD EPYC 9755, Intel Xeon 6975P-C).", "r²SCAN+rVV10 relaxation of a molecule in the DFT code, with the learned potential PET-MAD choosing the steps (5 atoms): 26 s on 8 vCPUs (AMD EPYC).", "r²SCAN+rVV10 single point of a molecule in the DFT code, with a search for lower electronic states (5 atoms): 29 s on 8 vCPUs (AMD EPYC).", "r²SCAN+rVV10 search for saddles and their ends in the DFT code, with the learned potential PET-MAD choosing the steps (113 atoms): 3,083 s on 16 vCPUs (AMD EPYC).", "rev-vdW-DF2 single point, with a search for lower electronic states, 2 runs (108 to 113 atoms): 42 to 87 s each on 16 vCPUs (AMD EPYC, AMD EPYC 9755).", "RPBE single point, with a search for lower electronic states, 2 runs (108 to 113 atoms): 33 to 82 s each on 16 vCPUs (AMD EPYC, AMD EPYC 9755).", "HSE06-D3(BJ) single point, with a search for lower electronic states (113 atoms): 22 s on one H100.", "ωB97M-V single point, with a search for lower electronic states (113 atoms): 53 s on one H100.", "rev-vdW-DF2 single point of a molecule in the DFT code, with a search for lower electronic states (5 atoms): 22 s on 8 vCPUs (AMD EPYC).", "RPBE single point of a molecule in the DFT code, with a search for lower electronic states (5 atoms): 11 s on 8 vCPUs (AMD EPYC).", "HSE06-D3(BJ) single point of a molecule in the DFT code, with a search for lower electronic states (5 atoms): 22 s on 8 vCPUs (AMD EPYC).", "HSE06-D3(BJ) single point, with a search for lower electronic states (108 atoms): 18 s on one H200.", "rev-vdW-DF2 single points on 3 structures in the DFT code, with a search for lower electronic states (113 atoms): 328 s on 16 vCPUs (AMD EPYC).", "RPBE single points on 3 structures in the DFT code, with a search for lower electronic states (113 atoms): 292 s on 16 vCPUs (AMD EPYC).", "HSE06-D3(BJ) single points on 3 structures in the DFT code, with a search for lower electronic states (113 atoms): 61 s on one H100.", "r²SCAN+rVV10 force constants by finite differences in the DFT code, 4 runs (108 to 113 atoms): 526 to 1,230 s each on 16 vCPUs (AMD EPYC).", "r²SCAN+rVV10 force constants by finite differences in the DFT code (5 atoms): 99 s on 8 vCPUs (AMD EPYC)."]}